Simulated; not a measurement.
{"formula": "Zr8C3N4", "space_group": "C2/m", "property": "plasma frequency and Fermi velocity", "method": {"name": "r²SCAN", "program": "The DFT code and BoltzTraP2 26.3.1", "known_error": "In our tests on 28 metals, its plasma frequencies missed the measured ones by 13% in the median and were mostly too high, most of all in the magnets Fe and FeSn, at 1.7 and 2.6 times the measured."}, "notes": ["BoltzTraP2 interpolated the bands from 14100 irreducible k-points. The sums over the Fermi surface are at 300 K, without spin–orbit coupling. The plasma frequency is Drude's, unscreened. All electrons are taken to have one mean free path λ, which isn't calculated. Correlations that make electrons heavier are left out."], "values": {"plasma_frequency_eV": 3.58, "rms_fermi_velocity_1e5_m_per_s": 6.08, "resistivity_times_mean_free_path_1e-16_ohm_m2": 24.2, "lowest_plasma_frequency_eV": 3.42, "highest_plasma_frequency_eV": 3.76, "resistivity_times_mean_free_path_along_best_axis_1e-16_ohm_m2": 21.3, "resistivity_times_mean_free_path_along_worst_axis_1e-16_ohm_m2": 27.9}, "structure": {"cell": {"a": 9.271, "b": 9.289, "c": 6.561, "beta": 134.9}, "sites": [["Zr", "4g", 0, 0.2486, 0], ["Zr", "4h", 0, 0.2567, 0.5], ["Zr", "4i", 0.2567, 0, 0.0146], ["Zr", "4i", 0.2563, 0, 0.5006], ["C", "2a", 0, 0, 0], ["C", "4f", 0.25, 0.25, 0.5], ["N", "2b", 0, 0.5, 0], ["N", "2d", 0, 0.5, 0.5], ["N", "4e", 0.25, 0.25, 0]], "relaxed_in": "r²SCAN", "starting_structure": "a calculated one from the Alexandria database"}, "ground_state": {"method": "r²SCAN", "program": "dft", "energy_above_hull_meV_per_atom": 24, "magnetic_order": "none"}, "notes_on_the_results": {"notes": ["The plasma frequency is 3.76 eV at 22° from a, 3.57 along b and 3.42 at 22° from the normal to the ab plane, with a root mean square of 3.58.", "The resistivity times λ is 21.3 × 10⁻¹⁶ Ω m² at 16° from a, 24.3 along b and 27.9 at 16° from the normal to the ab plane, with a harmonic mean of 24.2."]}, "run_times": {"this_property": ["r²SCAN single point with band energies, 23 runs (15 atoms, 6×6×6 k-mesh): from 14 s (bands at 100 k-points) to 47 s (bands at 1,566 k-points) on 16 vCPUs (AMD EPYC), summing to 13 min.", "BoltzTraP2, band interpolation and Boltzmann transport, 4 runs (15 atoms, 5 bands): from 6 s (100 irreducible k-points) to 20 s (2,112 irreducible k-points) on 4 vCPUs (Intel Xeon), summing to 39 s.", "BoltzTraP2, band interpolation and Boltzmann transport, 2 runs (15 atoms, 5 bands): 93 s (6,315 irreducible k-points) and 10 min (14,100 irreducible k-points) on 32 vCPUs.", "Together these used 9.9 vCPU-hours."]}}